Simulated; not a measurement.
{"formula": "TiNi3", "space_group": "P6_3/mmc", "property": "phonon-limited electrical resistivity", "method": {"name": "Harmonic phonons and their coupling to the electrons by linear response in r²SCAN, without spin–orbit coupling, and then the Boltzmann equation, whose result our own script scales to the converged plasma energy", "program": "dft", "known_error": "In our tests it gave 0.35 to 1.6 times the measured resistivities of 37 compounds, and typically 0.85 times."}, "notes": ["The mesh of phonons stands for a supercell 15 Å wide. The electrons' smearing of 0.4 eV, with which the phonons were calculated, can hide a weak charge-density wave. For the sums over the Fermi surface, the phonons and their coupling were interpolated onto a much denser mesh.", "The resistivity that is given without an axis is the inverse of the conductivity's mean over directions, the mean free path is a mean too, and the plasma energy a root mean square.", "In our tests on 20 superconductors, λ in r²SCAN was typically 1.5 times the value inferred from experiment."], "structure": {"cell": {"a": 5.053, "c": 8.237}, "sites": [["Ti", "2a", 0, 0, 0], ["Ti", "2c", "1/3", "2/3", 0.25], ["Ni", "6g", 0.5, 0, 0], ["Ni", "6h", 0.8278, 0.6556, 0.25]], "relaxed_in": "r²SCAN", "starting_structure": "a measured one from the Crystallography Open Database"}, "values": {"resistivity_300K_microohm_cm": 24, "resistivity_by_axis_300K_microohm_cm": {"a": 25, "c": 20}, "resistivity_rise_300K_percent_per_K": 0.39, "resistivity_77K_microohm_cm": 2.4, "resistivity_of_8nm_wire_along_best_of_three_axes_300K_microohm_cm": 63, "current_weighted_mean_free_path_300K_nm": 32, "drude_lifetime_300K_fs": 54, "electronic_thermal_conductivity_by_wiedemann_franz_300K_W_per_m_K": 31, "plasma_energy_eV": 2.0, "plasma_energy_by_axis_eV": {"a": 1.8, "c": 2.2}, "root_mean_square_fermi_speed_1e6_m_per_s": 0.31, "states_of_both_spins_at_fermi_level_per_eV_per_atom": 0.18, "electron_phonon_coupling_lambda": 0.08, "transport_electron_phonon_coupling": 0.09, "phonon_energy_below_which_half_of_the_transport_coupling_lies_meV": 26, "phonon_energy_below_which_half_of_the_resistivity_at_77K_lies_meV": 21}, "ground_state": {"method": "r²SCAN", "program": "dft", "energy_above_hull_meV_per_atom": 0, "magnetic_order": "none"}, "notes_on_the_results": {"notes": ["In μΩ cm, the resistivity is 1207 times the transport coupling, λ_tr, over the square of the plasma energy in eV, times 0.92 for how fully 300 K excites the phonons, and times 0.92 for the rest: the current favours the states that scatter least, and the bands change within kT of the Fermi level. The rise with temperature and the value at 77 K are by Ziman's formula, which at 77 K lay 10 to 80% above the full Boltzmann equation in our tests.", "The wire is a square one along c, the best of three directions at right angles, whose walls scatter every electron diffusely. Wires in other directions may differ: in our two tests on cubic metals, they gave up to 7% more in NiAl, and about twice as much in ReO₃.", "The mean free path isn't scaled to the converged plasma energy, and its convergence with the mesh for the Fermi surface wasn't checked. With an eighth of the points on the mesh for the Fermi surface, the resistivity comes out 2% higher, and changes by up to 3% along single directions, and the wire's differs by under 1%. The full mesh's density of states is within 3% of the converged one. The phonons' own mesh wasn't refined. At q = (0.5, 0, 0) and q = (0.5, 0, 0.5) in the reciprocal axes of the cell that is given, where a distortion would double the primitive cell, the phonons are merely interpolated, so an instability there could be missed."]}, "run_times": {"this_property": ["r²SCAN single point, 2 runs (16 atoms): 8 s (75 k-points) and 23 s (600 k-points) on 4 vCPUs (AMD EPYC).", "r²SCAN relaxation (16 atoms, 320 k-points, 2 steps): 8 s on 16 vCPUs (AMD EPYC).", "r²SCAN DFPT electron–phonon coupling with its ground state, Boltzmann resistivity and Eliashberg equations (16 atoms, 144 k-points, 18-point q-mesh, 3,888-point fine k- and q-mesh): 61 min on 60 vCPUs (Intel Xeon).", "Together these used 62 vCPU-hours."]}}